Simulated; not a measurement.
{"formula": "LaMg4Pd2", "space_group": "P4_2/mnm", "property": "relaxed structure and formation energy", "method": {"name": "r²SCAN", "program": "dft", "known_error": "On alloys and other crystals with few anions or none in our tests, it missed measured formation enthalpies by 0.05 eV per atom and volumes by 1.5% on average. Its competing phases and elements may have used any of our builds. Put on one zero, their energies agreed within 0.13 meV per atom in nine of ten, but about one magnetic run in fifty ended in another state."}, "notes": ["A learned potential took the relaxation's first steps, and DFT finished it. No distortion of lower symmetry was looked for, except any that an order of spins or orbitals brings, so the crystal may be unstable against one.", "The hull is built from a list of measured and predicted phases of these elements, in the same method. Most of those were relaxed by a learned potential and then loosely by DFT, which in a few left the potential's cell as it was.", "In our tests the cohesive energies of 22 transition metals missed by 0.4 eV per atom on average, and a compound carries its elements' errors in proportion.", "The states at the Fermi level are averaged over about 0.1 eV.", "The formation energy is relative to double hcp La, hcp Mg and fcc Pd (ferromagnetic in r²SCAN, unlike the real metal; the moments lower that metal by about 10 meV per Pd atom).", "Our list of phases has no other structure of this formula, so none was compared."], "values": {"formation_energy_eV_per_atom": -0.527, "energy_above_hull_meV_per_atom": 7, "cohesive_energy_eV_per_atom": 3.24, "band_gap_eV": 0.0, "states_at_fermi_level_per_eV_per_atom": 0.5, "unenhanced_sommerfeld_coefficient_mJ_per_K2_per_mol_of_atoms": 1.18, "density_g_per_cm3": 4.99, "volume_Å3_per_atom": 21.35, "magnetic_order": "none", "dimensions_of_bonding": 3, "is_polar": false, "nearest_neighbours_Å": {"Mg–Pd": 2.74, "La–Pd": 3.02}, "neighbours": {"La": "6 Pd (2 at 3.02 and 4 at 3.54 Å, the nearest two 180° apart) and 12 Mg at 3.62 Å", "Mg": "3 Pd (1 at 2.74 and 2 at 2.75 Å), 6 Mg (1 at 2.90, 1 at 2.99 and 4 at 3.10 Å) and 3 La at 3.62 Å", "Pd": "6 Mg (2 at 2.74 and 4 at 2.75 Å) and 3 La (1 at 3.02 and 2 at 3.54 Å)"}, "lowest_mixture_of_other_formulas": [{"formula": "LaMg2Pd", "space_group": "Cmcm", "share_of_atoms": 0.571, "formation_energy_eV_per_atom": -0.54, "structure_is_from": "the Materials Project"}, {"formula": "Mg2Pd", "space_group": "Fd-3m", "share_of_atoms": 0.429, "formation_energy_eV_per_atom": -0.528, "structure_is_from": "the Materials Project"}], "energy_above_that_mixture_meV_per_atom": 7}, "structure": {"cell": {"a": 8.128, "c": 4.525}, "sites": [["La", "2a", 0, 0, 0], ["Mg", "8i", 0.1628, 0.5852, 0], ["Pd", "4f", 0.2628, 0.2628, 0]], "relaxed_in": "r²SCAN", "before_relaxation": {"source": "a calculated one from the Alexandria database", "space_group": "P4_2/mnm", "cell": {"a": 8.152, "c": 4.553}, "sites": [["La", "2a", 0, 0, 0], ["Mg", "8i", 0.1633, 0.586, 0], ["Pd", "4f", 0.264, 0.264, 0]]}}, "notes_on_the_results": {"notes": ["The relaxed crystal is itself among the listed phases, one from Alexandria.", "No lower state came from starting with parallel spins."]}, "run_times": {"relaxation_and_ground_state": ["The learned potential PET-MAD, first guess at the structure, which DFT may not use (14 atoms): 18 s on 4 vCPUs (AMD EPYC).", "r²SCAN single point, 5 runs (14 atoms): from 10 s (108 k-points, light settings) to 33 s (108 k-points, spin-polarised, light settings) on 4 vCPUs, summing to 1.9 min.", "r²SCAN relaxation, 2 runs (14 atoms): 13 s (160 k-points, 6 steps) and 14 s (300 k-points, 5 steps) on 16 vCPUs (AMD EPYC).", "r²SCAN single point with band energies (14 atoms, 160 k-points, bands at 84 k-points): 12 s on 16 vCPUs (AMD EPYC).", "Together these used 19 vCPU-minutes."]}}